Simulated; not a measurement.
{"formula": "Hf5Mn4Fe", "space_group": "P4/mmm", "property": "magnetocrystalline anisotropy and orbital moments", "method": {"name": "r²SCAN with spin–orbit coupling, in the projected form, by second variation, summed by tetrahedra", "program": "dft", "known_error": "On 20 ferromagnetic metals in our tests, given their measured structures and orders, it had the measured easy direction for 16 and the anisotropy constant within a factor of two for 10, but another order can reverse its sign. r²SCAN has no unique form for spins that can tilt. On 60 random magnets with small cells, in the DFT code but with smearing, older PAW data and coarser k-meshes, the spin–orbit part in its multicollinear form, which we trust less, differed from the projected form's by a median of 21%, and had the other sign for 6. In the projected form, second variation came within 10% of self-consistent runs for 56 of the 58 of those that had both."}, "notes": ["With so heavy an element, second variation can be a third off a self-consistent result.", "The anisotropy is for 0 K, and includes the dipolar energy. We haven't tested the orbital moments against measurements.", "The remaining notes are on the crystal's structure and ground state.", "r²SCAN puts the magnetic metals Cr, Fe and Co too low in energy beside many of their compounds, so one that has been made can seem unstable, most of all where that element is among its competing phases.", "r²SCAN can give a metal moments that are too large, or that the real one lacks, and can choose the wrong order.", "r²SCAN's large moments on Mn made several metals' volumes over 5% too large in our tests."], "caution": "The crystal's structure or ground state is in some doubt; see the notes after the results.", "values": {"anisotropy_constant_MJ_per_m3": 4.11, "anisotropy_energy_meV_per_magnetic_atom": 0.86, "easy_axis": "c", "direction_is_clear_of_the_k_point_error": true, "orbital_moments_μB": {"spins along c": {"Hf3": -0.013, "Mn1": -0.039, "Mn2": -0.034, "Fe": 0.016}, "spins along a": {"Hf3": -0.018, "Mn1": -0.035, "Mn2": -0.035, "Fe": 0.004}}}, "structure": {"cell": {"a": 3.183, "c": 16.644}, "sites": [["Hf", "1a", 0, 0, 0], ["Hf", "2g", 0, 0, 0.2041], ["Hf", "2g", 0, 0, 0.4078], ["Mn", "2h", 0.5, 0.5, 0.1023], ["Mn", "2h", 0.5, 0.5, 0.3059], ["Fe", "1d", 0.5, 0.5, 0.5]], "relaxed_in": "r²SCAN", "starting_structure": "a calculated one from the Alexandria database"}, "ground_state": {"method": "r²SCAN", "program": "dft", "energy_above_hull_meV_per_atom": 125, "magnetic_order": "antiferromagnetic", "kind_of_order_is_decided_in_this_method": false}, "notes_on_the_results": {"notes": ["In the calculated order, spins are parallel out to 3.18 Å, and opposed in all of the Fe–Mn2 pairs at 3.23 Å and in all of the Mn1–Mn2 pairs at 3.39 Å. An element's sites are numbered as they come in the structure. The real crystal's pattern can be another.", "Spin–orbit coupling is added to the collinear state by second variation. In r²SCAN the spin moments within atomic spheres are Hf3 ±0.08, Mn1 ±3.02, Mn2 ±2.99, Fe ±1.31 μB. The magnetic atoms are taken to be those of Mn1, Mn2 and Fe.", "The easy axis is c. Spins at right angles to it, along a, cost 0.86 meV per magnetic atom more, so K = 4.11 MJ/m³, to within about 0.13 from the k-points and how they are summed.", "In meV per magnetic atom, the energy along a less that along c is made of +0.95 from spin–orbit coupling in second variation with smearing, −0.02 from removing the smearing and −0.07 from the dipolar fields between the atoms (without a sample's shape). Half the change in each element's spin–orbit energy is Hf +0.86, Mn −0.01, Fe +0.02. That splits what two elements cause together equally between them, and would add up to the first part if second order were exact.", "Orbital moments are means over a site's atoms, projected on orthogonalised (Löwdin) atomic orbitals, in second variation, and positive where parallel to the atom's spin.", "The dipolar part is summed over the spin density of the run without spin–orbit coupling. It leaves out each atom's field on itself, taking an atom to be all the points that lie nearest to it.", "In its projected form, r²SCAN sees the spin density only along the direction that is being tested, so a tilt of the spins away from that direction has no exchange field.", "The finest k-mesh has 1,296 points. The directions' energies are summed on it by tetrahedra, which have no smearing but converge more slowly with the k-mesh. The density, the spin and orbital moments and the elements' shares have a Gaussian smearing of 0.1 eV. The PAW data and the cutoff, of 561 eV, are the defaults of the DFT code.", "The remaining notes are on the crystal's structure and ground state.", "The magnetic order is undecided, since the lowest states are too close to rank with confidence."]}, "run_times": {"this_property": ["r²SCAN single point (20 atoms, 162 k-points, spin-polarised): 54 s on 16 vCPUs (Intel Xeon).", "NumPy and SciPy, dipolar sum over the spin density: 7 s on 16 vCPUs (Intel Xeon).", "r²SCAN single point with force-theorem magnetic anisotropy, continued from the converged state, 2 runs (20 atoms, 162 k-points, spin-polarised): 7.9 min and 12 min (1,296-point k-mesh for the non-self-consistent bands) on 16 vCPUs (Intel Xeon).", "Together these used 5.5 vCPU-hours."]}}